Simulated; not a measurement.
{"material": "amorphous SiO₂/largely crystalline HfO₂ with an oxide layer of 75% Gd and 25% Ra", "family": "dipole layers between amorphous silica and largely crystalline hafnia", "design": {"dopant": "Gd", "codopant": "Ra", "share": 25}, "added_cations_1e14_per_cm2": {"Gd": 5.44, "Ra": 1.81}, "method": "Learned potentials made this structure. NEP89 quenched the two films, and PET-MAD relaxed them, and then, with every mass set to 25 u, melted the middle of the stack at 5000 K, held it at 3200 K for 4.5 ps, cooled it to 1400 K in 9 ps and then to 100 K, and relaxed it. r²SCAN in VASP at 420 eV (PAW, Γ point, dipole correction) then relaxed it for up to 12 steps, towards 0.12 eV/Å. Atoms tagged 0 stayed where the potentials put them, and those tagged 2 moved as one body. A threshold shift is the vacuum step of a blank, which is the same stack with a layer of HfO₂, less this stack's. The learned potential is poor for open 4f shells, so it melted Y in place of Gd, and only the DFT relaxation tells the two apart. There Gd is trivalent, with its 4f electrons held in the core, so their levels are left out of the gap. Our DFT code has no PAW file of Eu, Gd or Yb with 4f in the core, so VASP calculated these cells. The undoped ones are our DFT code's.", "check_against_measurements": "This method missed its check: for six elements, differences between mean shifts were 0.32 V off, where 0.25 was allowed and predicting no change gives 0.44. That supports a large change's direction, and not its size. The other quantities are unchecked. Measured with Gd alone, in other stacks: about −0.35 V from a cap of unknown dose, though +0.11 V without the gate's silicon overlayer (Caraveo-Frescas et al., Applied Physics Letters, 2012). No measured shift was compared for Ra.", "limits": "There is no silicon channel, gate metal or fixed charge, and the layer was put at the interface by hand. The potentials have no explicit long-range electrostatics. PET-MAD's energies favour large dipoles more than r²SCAN's do, so it probably exaggerates differences between layers. The slab's free faces can set its gap. The melt's height is fixed by an assumed volume for each oxide, which the added thickness mostly repeats.", "note": "This is one small glass. Its step scatters from glass to glass by 0.6 to 1.2 V, depending on the layer, so only the mean of many is a prediction. A state's shares are of its weight inside VASP's PAW spheres, and another division would give other shares.", "zero_of_the_shifts": "The blank only adds HfO₂ to HfO₂, which should shift nothing, yet its vacuum step lies 0.26 ± 0.05 V from that of the stack with no layer, for an unknown cause. So the zero of these shifts is unsure by about that much, and those from the blank were mostly more negative than the measured ones.", "threshold_shift_of_all_cells_V": {"mean": -0.665, "standard_error": 0.073, "cells": 128, "mean_from_the_stack_with_no_layer": -0.4}, "r2SCAN": {"vacuum_step_hafnia_less_silica_eV": 0.9, "slab_gap_eV": 3.053, "highest_filled_state_shares": {"O": 0.94, "Si": 0.0, "Hf": 0.04, "Ra": 0.02, "Gd": 0.0}, "lowest_empty_state_shares": {"O": 0.51, "Si": 0.31, "Hf": 0.0, "Ra": 0.0, "Gd": 0.18}, "threshold_shift_V": -1.899, "largest_force_left_eV_per_angstrom": 0.186, "dopants": {"Gd": {"effective_coordination_number": 5.02, "oxygen_bond_angstrom": 2.284, "share_of_its_oxygens_on_Si": 0.62, "share_of_its_oxygens_on_Hf": 0.54}, "Ra": {"effective_coordination_number": 6.6, "oxygen_bond_angstrom": 2.82, "share_of_its_oxygens_on_Si": 0.14, "share_of_its_oxygens_on_Hf": 0.93}}, "Si_O_Si_bridges": 40, "oxygens_on_one_Si": 16, "O_O_bonds": 0}, "structure_from_the_learned_potentials": {"cell_angstrom": [10.5, 10.5, 30.0], "elements": "O O Si Si Si Si O Si O O O Si O O O O O O O O Si Si Si Si O O O O O O O Si O O O O O O Si O Si O O O Si Si Si Si O O Si Si Si O O O Si O O O O O O Si Si Si O O O O O O Hf O O O Hf O Hf O O Hf Hf O Hf O O O O Hf O Hf Hf O O O O O O O O O O O O O O O O Hf O O Hf Hf O Hf O O O O Hf Hf Hf O Hf Hf Hf Hf O O O O O O Hf O O O O Hf Hf O O Hf O Ra Gd Gd O Gd O Gd O Ra O Gd O O O O O Gd O", "tags": "0100001111100111010100100100001000100110110110111110111110110001001100001121112222212221222111221122212121111112122221121212122112112221121121211111111111111111111", "positions_angstrom": [[1.488, 1.186, 7.274], [6.592, 1.447, 14.185], [5.208, 3.607, 6.618], [2.001, 6.512, 8.839], [0.108, 1.765, 7.969], [2.524, 10.424, 7.048], [0.032, 6.166, 11.3], [7.529, 1.301, 12.839], [1.838, 2.753, 12.119], [3.846, 2.973, 13.88], [6.064, 4.473, 13.18], [10.142, 4.735, 8.269], [2.964, 9.984, 8.567], [6.582, 0.602, 11.705], [4.671, 9.695, 10.659], [8.712, 0.325, 13.35], [0.076, 7.246, 5.475], [6.847, 2.738, 16.57], [6.92, 10.474, 6.487], [5.838, 9.082, 13.276], [5.449, 0.636, 6.821], [6.545, 5.991, 6.76], [1.636, 5.57, 15.044], [3.738, 6.014, 6.483], [5.057, 3.62, 8.235], [6.527, 3.969, 10.443], [7.717, 6.801, 6.004], [5.443, 2.107, 6.142], [2.614, 6.814, 5.651], [1.752, 9.341, 6.117], [2.545, 7.22, 10.175], [5.653, 4.68, 9.298], [9.348, 0.839, 7.46], [1.266, 7.563, 7.843], [7.072, 8.632, 11.027], [9.539, 5.99, 7.448], [3.376, 6.123, 8.068], [4.661, 7.139, 11.956], [9.093, 5.798, 10.657], [9.103, 8.836, 6.59], [5.97, 9.58, 11.731], [0.637, 1.77, 9.597], [10.342, 3.314, 7.488], [1.372, 0.306, 11.699], [7.088, 4.139, 11.974], [9.23, 7.217, 6.404], [2.266, 2.726, 13.771], [6.69, 6.17, 16.432], [4.355, 5.225, 10.189], [9.224, 4.561, 9.595], [1.783, 1.652, 10.885], [4.172, 0.146, 9.446], [3.631, 6.282, 11.157], [8.117, 5.402, 11.867], [8.633, 7.073, 9.787], [1.154, 8.213, 12.439], [1.053, 6.596, 12.472], [7.96, 9.428, 8.684], [3.263, 1.375, 10.151], [7.928, 2.785, 12.318], [6.523, 4.466, 6.192], [3.907, 4.44, 6.055], [3.986, 0.092, 6.301], [8.337, 8.654, 10.046], [1.427, 7.761, 6.226], [8.323, 10.082, 7.258], [3.101, 6.341, 15.075], [2.459, 5.767, 12.182], [5.176, 6.732, 6.293], [1.083, 5.178, 8.879], [6.45, 5.825, 8.411], [5.37, 0.556, 8.44], [7.338, 2.554, 20.532], [2.405, 5.876, 20.857], [7.542, 4.234, 22.703], [7.456, 4.251, 19.367], [4.032, 0.858, 20.29], [6.513, 9.982, 17.609], [7.543, 8.015, 24.082], [0.548, 6.768, 22.5], [4.043, 4.24, 22.712], [5.794, 5.351, 22.986], [4.041, 8.018, 24.088], [9.386, 10.263, 20.804], [5.793, 0.107, 22.994], [0.543, 4.239, 22.712], [9.293, 1.469, 24.475], [7.012, 8.124, 19.627], [2.292, 1.474, 24.482], [4.043, 2.77, 24.106], [5.793, 1.471, 24.472], [2.515, 7.833, 16.656], [5.584, 3.07, 14.935], [6.075, 0.45, 20.837], [2.293, 9.166, 24.519], [2.293, 3.919, 24.525], [2.324, 10.186, 20.821], [5.745, 5.554, 20.889], [9.289, 3.914, 24.524], [0.546, 9.493, 22.702], [4.035, 1.521, 22.519], [4.501, 1.847, 16.182], [2.291, 6.724, 24.465], [0.794, 4.259, 19.449], [7.541, 1.516, 22.517], [4.543, 9.05, 19.994], [2.762, 2.439, 20.434], [3.404, 7.281, 18.589], [9.274, 8.978, 15.21], [7.434, 6.14, 20.099], [7.721, 1.41, 18.916], [4.031, 6.769, 22.502], [7.81, 9.954, 19.616], [0.545, 8.016, 24.087], [5.795, 9.162, 24.514], [2.293, 0.112, 23.0], [7.543, 9.489, 22.696], [1.875, 9.124, 15.226], [6.075, 6.494, 17.927], [4.041, 9.493, 22.702], [0.375, 6.097, 20.218], [0.543, 2.769, 24.107], [0.481, 9.851, 19.425], [9.294, 6.719, 24.454], [0.745, 2.535, 20.484], [9.293, 5.35, 22.986], [2.292, 5.356, 22.991], [5.858, 1.473, 17.753], [3.944, 0.594, 18.324], [5.796, 3.916, 24.525], [1.407, 9.158, 17.707], [0.631, 1.294, 18.959], [5.791, 6.722, 24.453], [0.545, 1.521, 22.519], [7.543, 2.767, 24.103], [1.128, 8.012, 20.126], [9.259, 2.713, 20.717], [9.292, 9.16, 24.512], [1.06, 6.181, 16.477], [5.282, 8.405, 18.276], [9.294, 0.106, 22.995], [1.625, 3.971, 14.732], [7.541, 6.763, 22.498], [3.068, 7.882, 20.638], [0.59, 6.175, 13.95], [9.264, 3.639, 17.589], [9.683, 7.63, 16.92], [7.264, 9.645, 14.941], [6.472, 7.537, 15.513], [0.373, 9.944, 13.828], [5.378, 2.452, 19.467], [2.848, 0.366, 16.372], [8.266, 5.894, 16.467], [3.887, 4.53, 19.044], [9.161, 5.531, 21.008], [5.131, 6.623, 13.969], [9.291, 9.345, 18.378], [4.178, 8.925, 16.592], [9.691, 9.307, 10.568], [1.72, 1.355, 14.507], [9.566, 6.524, 18.783], [1.217, 9.138, 10.461], [5.706, 5.081, 15.691]]}, "structure_after_r2SCAN": {"cell_angstrom": [10.5, 10.5, 30.0], "elements": "O O Si Si Si Si O Si O O O Si O O O O O O O O Si Si Si Si O O O O O O O Si O O O O O O Si O Si O O O Si Si Si Si O O Si Si Si O O O Si O O O O O O Si Si Si O O O O O O Hf O O O Hf O Hf O O Hf Hf O Hf O O O O Hf O Hf Hf O O O O O O O O O O O O O O O O Hf O O Hf Hf O Hf O O O O Hf Hf Hf O Hf Hf Hf Hf O O O O O O Hf O O O O Hf Hf O O Hf O Ra Gd Gd O Gd O Gd O Ra O Gd O O O O O Gd O", "tags": "0100001111100111010100100100001000100110110110111110111110110001001100001121112222212221222111221122212121111112122221121212122112112221121121211111111111111111111", "positions_angstrom": [[1.488, 1.186, 7.274], [6.407, 1.415, 13.856], [5.208, 3.607, 6.618], [2.001, 6.512, 8.839], [0.108, 1.765, 7.969], [2.524, 10.424, 7.048], [0.04, 6.088, 11.302], [7.548, 1.307, 12.699], [1.835, 2.763, 12.025], [3.902, 2.863, 13.725], [6.03, 4.5, 13.046], [10.142, 4.735, 8.269], [2.964, 9.984, 8.567], [6.795, 0.483, 11.487], [4.666, 9.724, 10.661], [8.77, 0.479, 13.337], [0.076, 7.246, 5.475], [7.166, 2.547, 16.064], [6.92, 10.474, 6.487], [5.927, 9.081, 13.191], [5.449, 0.636, 6.821], [6.545, 5.991, 6.76], [1.805, 5.564, 14.918], [3.738, 6.014, 6.483], [5.057, 3.62, 8.235], [6.557, 3.933, 10.372], [7.717, 6.801, 6.004], [5.443, 2.107, 6.142], [2.614, 6.814, 5.651], [1.752, 9.341, 6.117], [2.553, 7.226, 10.153], [5.653, 4.68, 9.298], [9.348, 0.839, 7.46], [1.266, 7.563, 7.843], [6.979, 8.47, 10.898], [9.539, 5.99, 7.448], [3.376, 6.123, 8.068], [4.644, 7.217, 11.888], [9.106, 5.812, 10.628], [9.103, 8.836, 6.59], [6.015, 9.542, 11.646], [0.63, 1.772, 9.571], [10.342, 3.314, 7.488], [1.489, 0.28, 11.58], [7.09, 4.154, 11.902], [9.23, 7.217, 6.404], [2.322, 2.719, 13.659], [7.037, 6.009, 16.172], [4.377, 5.234, 10.185], [9.212, 4.565, 9.576], [1.826, 1.666, 10.812], [4.172, 0.146, 9.446], [3.641, 6.296, 11.144], [8.071, 5.459, 11.79], [8.78, 7.124, 9.742], [1.17, 8.188, 12.318], [1.077, 6.582, 12.426], [7.96, 9.428, 8.684], [3.296, 1.436, 10.059], [7.95, 2.81, 12.207], [6.523, 4.466, 6.192], [3.907, 4.44, 6.055], [3.986, 0.092, 6.301], [8.324, 8.662, 10.055], [1.427, 7.761, 6.226], [8.323, 10.082, 7.258], [3.259, 6.303, 14.813], [2.46, 5.738, 12.118], [5.176, 6.732, 6.293], [1.083, 5.178, 8.879], [6.45, 5.825, 8.411], [5.37, 0.556, 8.44], [7.75, 2.606, 20.085], [2.726, 5.782, 20.38], [7.923, 4.131, 22.194], [7.848, 4.172, 18.865], [4.445, 0.733, 19.876], [6.939, 9.912, 17.135], [7.924, 7.912, 23.573], [0.928, 6.665, 21.992], [4.423, 4.137, 22.204], [6.174, 5.247, 22.477], [4.422, 7.915, 23.579], [9.782, 10.212, 20.352], [6.174, 0.003, 22.486], [0.923, 4.136, 22.203], [9.673, 1.366, 23.966], [7.388, 8.128, 19.194], [2.672, 1.371, 23.973], [4.423, 2.667, 23.597], [6.174, 1.368, 23.964], [2.849, 7.834, 16.397], [5.653, 3.087, 14.758], [6.446, 0.261, 20.359], [2.674, 9.063, 24.01], [2.673, 3.815, 24.016], [2.7, 10.06, 20.352], [6.175, 5.405, 20.42], [9.67, 3.811, 24.015], [0.926, 9.39, 22.194], [4.416, 1.418, 22.01], [4.614, 2.165, 16.235], [2.672, 6.62, 23.957], [1.152, 4.183, 18.931], [7.922, 1.413, 22.008], [4.924, 8.846, 19.666], [3.139, 2.272, 19.911], [3.806, 7.215, 18.164], [9.472, 8.987, 14.942], [7.835, 6.085, 19.59], [8.07, 1.359, 18.479], [4.411, 6.666, 21.993], [8.235, 9.912, 19.152], [0.925, 7.913, 23.578], [6.175, 9.059, 24.005], [2.673, 0.009, 22.491], [7.923, 9.386, 22.187], [2.059, 9.12, 15.023], [6.524, 6.436, 17.669], [4.422, 9.39, 22.194], [0.696, 5.99, 19.707], [0.923, 2.666, 23.598], [0.881, 9.794, 19.046], [9.674, 6.616, 23.945], [1.146, 2.492, 19.985], [9.673, 5.247, 22.477], [2.673, 5.253, 22.482], [6.241, 1.418, 17.409], [4.566, 0.214, 17.924], [6.176, 3.813, 24.016], [2.119, 9.348, 17.496], [1.035, 1.233, 18.458], [6.172, 6.619, 23.944], [0.925, 1.418, 22.011], [7.923, 2.664, 23.594], [1.46, 7.881, 19.549], [9.664, 2.595, 20.209], [9.672, 9.056, 24.003], [1.345, 6.189, 16.369], [5.644, 8.386, 17.923], [9.675, 0.003, 22.486], [1.726, 3.982, 14.6], [7.922, 6.66, 21.99], [3.389, 7.758, 20.188], [0.655, 6.21, 13.933], [9.639, 3.302, 17.078], [9.85, 7.412, 16.464], [7.435, 9.662, 14.857], [6.976, 7.42, 15.287], [0.486, 10.002, 13.72], [5.745, 2.326, 19.11], [3.052, 0.4, 16.196], [8.57, 5.572, 16.071], [4.289, 4.448, 18.621], [9.532, 5.378, 20.524], [5.282, 6.817, 13.919], [9.751, 9.282, 17.938], [4.599, 8.671, 16.042], [9.583, 9.409, 10.681], [1.728, 1.393, 14.414], [9.725, 6.524, 18.436], [1.125, 9.123, 10.363], [5.869, 5.05, 15.545]]}, "run_times": ["melt and quench of 2 cells with the learned potential PET-MAD, 64 runs (163 atoms): 2,218 to 5,334 s each on 4 vCPUs (AMD EPYC, Intel Xeon).", "r²SCAN relaxation in VASP, 128 runs (163 atoms): 1,166 to 4,806 s each on 16 vCPUs (AMD EPYC, Intel Xeon).", "HSE06 single point in VASP, 4 runs (163 atoms): 1,309 to 2,585 s each on 16 vCPUs (AMD EPYC, Intel Xeon)."]}